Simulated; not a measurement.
{"formula": "Ta3Nb3Ru2", "space_group": "Immm", "property": "plasma frequency and Fermi velocity", "method": {"name": "r²SCAN", "program": "The DFT code and BoltzTraP2 26.3.1", "known_error": "In our tests on 28 metals, its plasma frequencies missed the measured ones by 13% in the median and were mostly too high, most of all in the magnets Fe and FeSn, at 1.7 and 2.6 times the measured."}, "notes": ["BoltzTraP2 interpolated the bands from 1734 irreducible k-points. The sums over the Fermi surface are at 300 K, without spin–orbit coupling. The plasma frequency is Drude's, unscreened. All electrons are taken to have one mean free path λ, which isn't calculated. Correlations that make electrons heavier are left out."], "values": {"plasma_frequency_eV": 5.28, "rms_fermi_velocity_1e5_m_per_s": 6.72, "resistivity_times_mean_free_path_1e-16_ohm_m2": 12.9, "lowest_plasma_frequency_eV": 4.2, "highest_plasma_frequency_eV": 5.76, "resistivity_times_mean_free_path_along_best_axis_1e-16_ohm_m2": 10.9, "resistivity_times_mean_free_path_along_worst_axis_1e-16_ohm_m2": 20.4}, "structure": {"cell": {"a": 4.544, "b": 4.543, "c": 13.048}, "sites": [["Ta", "2a", 0, 0, 0], ["Ta", "4j", 0.5, 0, 0.3709], ["Nb", "2c", 0.5, 0.5, 0], ["Nb", "4j", 0.5, 0, 0.1276], ["Ru", "4i", 0, 0, 0.2498]], "relaxed_in": "r²SCAN", "starting_structure": "a calculated one from the Alexandria database"}, "ground_state": {"method": "r²SCAN", "program": "dft", "energy_above_hull_meV_per_atom": 30, "magnetic_order": "none"}, "notes_on_the_results": {"notes": ["The plasma frequency is 5.76 eV along b, 5.74 along a and 4.20 along c, with a root mean square of 5.28. On their own k-mesh, these sums have 0.40 states per eV and atom at the Fermi level.", "The resistivity times λ is 10.9 × 10⁻¹⁶ Ω m² along b, 10.9 along a and 20.4 along c, with a harmonic mean of 12.9."]}, "run_times": {"this_property": ["r²SCAN single point with band energies (8 atoms, 432 k-points, bands at 98 k-points): 10 s on 4 vCPUs (AMD EPYC).", "r²SCAN single point with band energies, 7 runs (8 atoms, 432 k-points): from 12 s (bands at 258 k-points) to 20 s (bands at 867 k-points) on 16 vCPUs (AMD EPYC), summing to 1.9 min.", "BoltzTraP2, band interpolation and Boltzmann transport, 4 runs (8 atoms, 9 bands): from 9 s (98 irreducible k-points) to 29 s (1,734 irreducible k-points) on 4 vCPUs (AMD EPYC), summing to 63 s.", "Together these used 35 vCPU-minutes."]}}